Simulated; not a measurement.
{"formula": "ScZrPd4Ga2", "space_group": "P-6m2", "property": "electric field gradients and quadrupole couplings", "method": {"name": "r²SCAN", "program": "our DFT code", "known_error": "In our tests on 74 crystals, 83 quadrupole couplings of various elements lay typically 10% from the measured ones, and within 25% four times in five, though small ones can be far off."}, "notes": ["The gradients are for atoms at rest. Vzz is the tensor's principal value of largest size. A coupling is the size of eQVzz/h, for the isotope's tabulated quadrupole moment Q (Stone, IAEA, INDC(NDS)-0833, 2021). A site's number counts its element's sites in the structure's order."], "caution": "Some of these results are doubtful; see the notes after them.", "values": {"sites": {"Sc": {"Vzz_1e21_V_per_m2": -2.43, "asymmetry": 0.0, "isotope": "45Sc", "quadrupole_coupling_size_MHz": 12.9, "highest_NQR_line_MHz": 2.77}, "Zr": {"Vzz_1e21_V_per_m2": -5.45, "asymmetry": 0.0, "isotope": "91Zr", "quadrupole_coupling_size_MHz": 23.2, "highest_NQR_line_MHz": 6.96}, "Pd1": {"Vzz_1e21_V_per_m2": -5.42, "asymmetry": 0.0, "isotope": "105Pd", "quadrupole_coupling_size_MHz": 86.6, "highest_NQR_line_MHz": 26.0}, "Pd2": {"Vzz_1e21_V_per_m2": -2.87, "asymmetry": 0.0, "isotope": "105Pd", "quadrupole_coupling_size_MHz": 45.8, "highest_NQR_line_MHz": 13.7}, "Ga": {"Vzz_1e21_V_per_m2": 10.5, "asymmetry": 0.0, "Vzz_axis": "along c", "isotope": "69Ga", "quadrupole_coupling_size_MHz": 43.2, "highest_NQR_line_MHz": 21.6}}}, "structure": {"cell": {"a": 4.283, "c": 8.567}, "sites": [["Sc", "1a", 0, 0, 0], ["Zr", "1d", "1/3", "2/3", 0.5], ["Pd", "2g", 0, 0, 0.3376], ["Pd", "2h", "1/3", "2/3", 0.1654], ["Ga", "2i", "2/3", "1/3", 0.2456]], "relaxed_in": "r²SCAN", "starting_structure": "a calculated one from the Open Quantum Materials Database"}, "ground_state": {"method": "r²SCAN", "program": "our DFT code", "energy_above_hull_meV_per_atom": 23, "magnetic_order": "none"}, "notes_on_the_results": {"notes": ["By Löwdin's projections, Ga's p orbital along the axis of Vzz holds 0.71 electrons, and the two across it 0.89 each on average. These counts move charge from anions to cations, so they compare only between sites with like neighbours, and to about 0.03 electron. In our tests an imbalance of under 0.2 electron followed the gradient poorly.", "The gradient at Pd1 and Pd2 is what is left of large parts that cancel. In our repeats of gradients over 0.3 × 10²¹ V/m² that passed our other checks, our DFT code's and VASP's sizes differed by over a quarter at 3 of 36 sites of Pd and 12 of 55 of Pt.", "At Sc, Zr, Pd1 and Pd2, a coarser mesh of k-points may change the gradient by up to a quarter, or by 0.04 × 10²¹ V/m² where it is small."]}, "run_times": {"this_property": ["Our DFT code, r²SCAN single point with electric field gradients (8 atoms, 3,610 k-points): 19 s on 16 vCPUs (AMD EPYC).", "Our DFT code, r²SCAN single point with electric field gradients (8 atoms, 1,800 k-points): 50 s on 4 vCPUs (AMD EPYC).", "Our DFT code, r²SCAN single point (8 atoms, 864 k-points): 42 s on 4 vCPUs (AMD EPYC).", "Together these used 11 vCPU-minutes."]}}